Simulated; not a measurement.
{"formula": "Y3Ti4O12", "space_group": "Pnma", "property": "surface energy and band edges", "of": {"face": "(0 1 0)", "termination": "half a plane of Y3O4, with O at 1.34 Å beneath it as cut"}, "method": {"name": "r²SCAN+U (U = 1.4 eV on Ti) on a slab", "program": "dft"}, "notes": ["The cut leaves half of one plane on each side, and a face that ends in a whole plane can have very different values.", "The cut breaks 15.4 Y–O (2.26 to 2.62 Å) and 6.8 Ti–O (1.90 to 2.05 Å) bonds per nm², for the two new faces together.", "With a U, the d or f electrons at a face may have several states, and no other was sought.", "The slab is bare and stoichiometric. A learned potential (PET-OMat) chose its cut and starting positions, from which r²SCAN+U relaxed it, with its middle held.", "The remaining notes are on the crystal's structure and ground state.", "r²SCAN+U can choose the wrong magnetic order, or give one to a crystal that really has none.", "A U can give moments to a compound with one d electron that really has none, as it does the metal SrVO₃, and VO₂, whose ions really pair."], "caution": "Some of these results are doubtful; see the notes after them.", "values": {"surface_energy_J_per_m2": null, "ionisation_energy_eV": null, "electron_affinity_eV": null}, "structure": {"cell": {"a": 22.132, "b": 7.454, "c": 5.289}, "sites": [["Y", "4c", 0.0265, 0.25, 0.0476], ["Y", "4c", 0.1713, 0.25, 0.5851], ["Y", "4c", 0.292, 0.25, 0.0592], ["Ti", "8d", 0.0605, 0.5132, 0.5516], ["Ti", "8d", 0.1759, 0.5021, 0.0653], ["O", "4c", 0.0716, 0.25, 0.4525], ["O", "4c", 0.1945, 0.25, 0.1767], ["O", "4c", 0.3178, 0.25, 0.4791], ["O", "4c", 0.4425, 0.25, 0.1839], ["O", "8d", 0.0129, 0.5449, 0.2461], ["O", "8d", 0.1115, 0.07, 0.877], ["O", "8d", 0.1448, 0.5406, 0.3983], ["O", "8d", 0.2344, 0.0511, 0.7913]], "relaxed_in": "r²SCAN+U (U = 1.4 eV on Ti)", "starting_structure": "a guess, made by putting other elements into another crystal's structure, and relaxing or resizing it with learned potentials", "slab": {"atoms": 228, "thickness_A": 22.4, "surface_cell": {"a": 5.29, "b": 22.13, "gamma": 90.0}}}, "ground_state": {"method": "r²SCAN+U", "program": "dft", "energy_above_hull_meV_per_atom": 0, "magnetic_order": "antiferromagnetic", "kind_of_order_is_decided_in_this_method": false}, "notes_on_the_results": {"notes": ["The slab, or the cell that it's set against, may not have kept the crystal's state of spins and orbitals. So its figures are unreliable, and none is given as a value.", "The remaining notes are on the crystal's structure and ground state.", "The magnetic order is undecided, since the lowest states are too close to rank with confidence.", "The gap depends on the order: in r²SCAN+U and on the same k-points, another state, with a net moment of 0.5 μB per formula unit, has a gap that is 0.07 eV narrower."], "on_the_method": {"known_error": "None applies, since it gives no value."}}, "run_times": {"this_property": ["The learned potential PET-OMat, first guess at the structure, which DFT may not use (76 atoms): 19 s on 4 vCPUs (AMD EPYC).", "The learned potential PET-OMat, screening and relaxations of candidate slabs, 6 runs: from 13 s (at most 96 atoms) to 14 min (at most 200 atoms, 6 faces) on 16 vCPUs (AMD EPYC), summing to 25 min.", "r²SCAN+U relaxation in a fixed cell, 6 runs (spin-polarised, cell with vacuum): from 5.7 min (76 atoms, 15 k-points, 8 steps) to 42 min (152 atoms, 5 k-points, 13 steps) on 16 vCPUs, summing to 2.2 h.", "r²SCAN+U relaxation in a fixed cell, 3 runs (spin-polarised, cell with vacuum): from 19 min (228 atoms, 5 k-points, 8 steps) to 3.9 h (228 atoms, 14 k-points, 20 steps) on 32 vCPUs (Intel Xeon), summing to 4.9 h.", "r²SCAN+U single point, 9 runs (spin-polarised): from 75 s (76 atoms, 48 k-points) to 18 min (152 atoms, 12 k-points, cell with vacuum) on 16 vCPUs, summing to 53 min.", "r²SCAN+U single point, 6 runs (spin-polarised, cell with vacuum): from 18 min (228 atoms, 12 k-points) to 58 min (228 atoms, 33 k-points) on 32 vCPUs (Intel Xeon), summing to 3.5 h.", "r²SCAN+U single point with band energies, 3 runs (spin-polarised): from 21 s (76 atoms, 12 k-points, bands at 1 k-point) to 11 min (152 atoms, 24 k-points, bands at 22 k-points, cell with vacuum) on 16 vCPUs (AMD EPYC), summing to 12 min.", "r²SCAN+U single point with band energies, 2 runs (228 atoms, 12 k-points, spin-polarised, cell with vacuum): 20 min (bands at 14 k-points) and 44 min (bands at 13 k-points) on 32 vCPUs (Intel Xeon).", "HSE06 single point with band energies (76 atoms, 8 k-points, bands at 3 k-points, spin-polarised): 3.4 min on 32 vCPUs (Intel Xeon).", "HSE06 single point (76 atoms, 12 k-points, spin-polarised, cell with vacuum): 21 min on 16 vCPUs (Intel Xeon).", "Together these used 370 vCPU-hours.", "These runs were for 4 cuts of its faces together."]}}